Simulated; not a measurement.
{"formula": "CdS", "space_group": "P6_3mc", "property": "the band gap as a Kohn–Sham gap plus an explicit derivative discontinuity", "method": {"name": "the GLLB-SC potential, starting from the crystal as relaxed in r²SCAN+rVV10", "program": "GPAW 26.7.0", "run_in": "GLLB-SC", "in_general": "Kuisma and colleagues' potential (2010) models exact exchange, and jumps when an electron is added. It runs self-consistently on the ground state's structure, in any antiferromagnetic order, without spin–orbit coupling. Against measured gaps (Tran and Blaha's list, 2017), at measured cells, ours err by 0.35 eV without bias for 29 common s–p semiconductors. They average 0.8 eV too high for 19 wide-gap insulators, and 0.9 too low for four copper(I) compounds. GPAW gives the levels and the discontinuity, and our own scripts find the band edges. Any check in JDFTx uses pseudopotentials from an atomic solver of our own, since it can't read GPAW's files."}, "structure": {"cell": {"a": 4.146, "c": 6.731}, "sites": [["Cd", "2b", "1/3", "2/3", 0], ["S", "2b", "1/3", "2/3", 0.3773]], "relaxed_in": "r²SCAN+rVV10", "starting_structure": "a measured one from the Crystallography Open Database"}, "values": {"band_gap_in_GLLB-SC_in_eV": 2.45, "excess_of_the_least_direct_gap_over_the_band_gap_in_GLLB-SC_in_eV": 0}, "notes_on_the_results": {"notes": ["Band gap in GLLB-SC, by GPAW, on the structure that r²SCAN+rVV10 gave: 2.45 eV, direct, at Γ.", "The Kohn–Sham levels lie 1.70 eV apart, and the derivative discontinuity raises the empty ones by 0.75 eV.", "Band gap in r²SCAN+rVV10 itself, by our DFT code in the ground state: 1.61 eV, direct, at Γ."]}, "run_times": {"this_calculation": ["GPAW, GLLB-SC ground state and band-edge search (4 atoms, 144 k-points): 30 s on 16 vCPUs (AMD EPYC)."]}}